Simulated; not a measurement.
{"formula": "BaCu2SnGe", "space_group": "P4/nmm", "property": "orbital make-up of the electronic states", "method": {"name": "r²SCAN, with Löwdin's projections of the states", "program": "our DFT code", "known_error": "In our tests on 61 crystals, our DFT code and VASP agreed within 0.05 eV on a centre and 1 point on a share nine times in ten, but another choice of orbitals often changes a share by 10 to 60% of itself, and typically moves a centre by 0.1 eV, or by 0.3 for an early metal's d and 0.7 for a metal's p."}, "notes": ["Our DFT code projects the states on free atoms' orbitals, made orthogonal by Löwdin's method, and our own script averages over energy, so counts and shares are approximate.", "A shell's centre is the mean energy of the middle 80% of its filled states, over all its element's atoms, and its marks are the means around their 10% and 90% points. Its count includes its share of the bonds, so a formally empty shell has one too.", "Energies are from the Fermi level, and states are counted down to −12 eV, or −17 for Ba 5p, Sn 5s, Sn 5p, Ge 4s and Ge 4p. A shell may have gaps between its marks, so its centre is a mean and needn't be a level. Weight in a distant band can pull a mark far out, and the centre too.", "Densities of states are of both spins, and are converged to about 5%, except beside narrow peaks and in dips. Those at the Fermi level are averaged over about 0.1 eV, so beside a steep edge they take in its tail.", "The rest of the states lies in shells that aren't named, such as most elements' outer s, or in no orbital, as between the atoms. Most metals' empty p shells aren't projected on, so their neighbours' counts and shares take in part of that weight.", "The empty d shell of Ba is projected on for the shares, and not for the counts.", "The d shell of Ba is wide enough to take in part of the neighbours' states, so its weight at the Fermi level can be too high.", "These states are calculated without spin–orbit coupling, which would split Ba 5p and Sn 5p."], "values": {"filled_shells": {"Ba 5p": {"electrons_per_atom": 6.0, "centre_eV": -13.18, "lower_mark_eV": -13.4, "upper_mark_eV": -11.9}, "Cu 3d": {"electrons_per_atom": 9.7, "centre_eV": -3.03, "lower_mark_eV": -3.7, "upper_mark_eV": -2.2}, "Sn 5s": {"electrons_per_atom": 1.6, "centre_eV": -7.2, "lower_mark_eV": -9.8, "upper_mark_eV": -2.2}, "Sn 5p": {"electrons_per_atom": 3.1, "centre_eV": -2.86, "lower_mark_eV": -7.3, "upper_mark_eV": -0.6}, "Ge 4s": {"electrons_per_atom": 1.7, "centre_eV": -8.34, "lower_mark_eV": -9.5, "upper_mark_eV": -4.0}, "Ge 4p": {"electrons_per_atom": 3.6, "centre_eV": -2.31, "lower_mark_eV": -4.8, "upper_mark_eV": -0.3}}, "states_at_the_fermi_level_per_eV_per_atom": 0.48, "mean_states_per_eV_per_atom_in_ranges_from_the_fermi_level": {"−1.5 to 0 eV": 0.53, "−0.3 to 0 eV": 0.5, "0 to 0.3 eV": 0.46, "0 to 1.5 eV": 0.29}, "shares_at_the_fermi_level_percent": {"Ge 4p": 32, "Ba 5d": 21, "Sn 5p": 18, "Cu 3d": 14, "Sn 5s": 4, "Ge 4s": 2, "the rest": 8}, "states_at_the_fermi_level_per_eV_per_atom_of_its_element": {"Ba 5d": 0.51, "Cu 3d": 0.17, "Sn 5s": 0.089, "Sn 5p": 0.44, "Ge 4s": 0.04, "Ge 4p": 0.78}}, "structure": {"origin_choice": 2, "cell": {"a": 4.491, "c": 10.686}, "sites": [["Ba", "2c", 0.25, 0.25, 0.2317], ["Cu", "2a", 0.75, 0.25, 0], ["Cu", "2c", 0.25, 0.25, 0.6468], ["Sn", "2b", 0.75, 0.25, 0.5], ["Ge", "2c", 0.25, 0.25, 0.8873]], "relaxed_in": "r²SCAN", "starting_structure": "a calculated one from the Open Quantum Materials Database"}, "ground_state": {"method": "r²SCAN", "program": "our DFT code", "energy_above_hull_meV_per_atom": 71, "magnetic_order": "none"}, "notes_on_the_results": {"notes": ["Within 1.5 eV of the Fermi level the density of states, per eV and atom and averaged over about 0.1 eV, is highest (0.66) at −0.55 eV. Within 1.5 eV of the Fermi level it is lowest (0.15) at +1.15 eV."]}, "run_times": {"this_property": ["Our DFT code, r²SCAN single point with density of states, 2 runs (10 atoms, 256 k-points, 1,350-point k-mesh for the density of states): 22 to 27 s each on 16 vCPUs (AMD EPYC).", "Of these, the runs added for the analysis of the shells (methods run: r²SCAN) used 5.9 vCPU-minutes.", "Of these, the runs added for the analysis of the Fermi level (methods run: r²SCAN) used 7.2 vCPU-minutes.", "A calculation may also rest on runs that weren't added for it."]}}